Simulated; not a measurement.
{"formula": "TmMoO4F", "space_group": "P2_1/c", "property": "electric field gradients and quadrupole couplings", "method": {"name": "r²SCAN", "program": "our DFT code", "known_error": "In our tests on 74 crystals, 83 quadrupole couplings of various elements lay typically 10% from the measured ones, and within 25% four times in five, though small ones can be far off."}, "notes": ["The gradients are for atoms at rest. Vzz is the tensor's principal value of largest size. A coupling is the size of eQVzz/h, for the isotope's tabulated quadrupole moment Q (Stone, IAEA, INDC(NDS)-0833, 2021). A site's number counts its element's sites in the structure's order.", "Any hyperfine field from the 4f moments of Tm is left out.", "The remaining notes are on the crystal's structure and ground state.", "Tm is calculated as trivalent, with its 4f electrons held in the core, so their moment and levels are left out. Its PAW file is pslibrary's, regenerated with an added f projector that was set by agreement with VASP.", "Tm's empty 4f level may really lie below the conduction band, and narrow the gap.", "The gap in r²SCAN is usually too narrow, unless a real 4f level lies inside it."], "caution": "Some of these results are doubtful; see the notes after them.", "structure": {"cell": {"a": 5.141, "b": 12.136, "c": 6.556, "beta": 113.25}, "sites": [["Tm", "4e", 0.1389, 0.0503, 0.3009], ["Mo", "4e", 0.4223, 0.1439, 0.8713], ["O", "4e", 0.1897, 0.0648, 0.9628], ["O", "4e", 0.2588, 0.6537, 0.4025], ["O", "4e", 0.3082, 0.2211, 0.2949], ["O", "4e", 0.4985, 0.0689, 0.6623], ["F", "4e", 0.042, 0.5983, 0.9625]], "relaxed_in": "r²SCAN", "starting_structure": "a calculated one from the Materials Project"}, "values": {"sites": {"Tm": {"Vzz_1e21_V_per_m2": null}, "Mo": {"Vzz_1e21_V_per_m2": 5.8, "asymmetry": 0.76, "isotope": "95Mo", "quadrupole_coupling_size_MHz": 3.09, "highest_NQR_line_MHz": 0.849}, "O1": {"Vzz_1e21_V_per_m2": 3.47, "asymmetry": 0.54, "Vzz_axis": "towards a neighbouring Mo", "isotope": "17O", "quadrupole_coupling_size_MHz": 2.15, "highest_NQR_line_MHz": 0.613}, "O2": {"Vzz_1e21_V_per_m2": -2.27, "asymmetry": 0.41, "Vzz_axis": "at 72° to its shortest bond (to Mo)", "isotope": "17O", "quadrupole_coupling_size_MHz": 1.4, "highest_NQR_line_MHz": 0.408}, "O3": {"Vzz_1e21_V_per_m2": 2.74, "asymmetry": 0.98, "isotope": "17O", "quadrupole_coupling_size_MHz": 1.7, "highest_NQR_line_MHz": 0.451}, "O4": {"Vzz_1e21_V_per_m2": 3.55, "asymmetry": 0.04, "Vzz_axis": "towards a neighbouring Mo", "isotope": "17O", "quadrupole_coupling_size_MHz": 2.19, "highest_NQR_line_MHz": 0.658}, "F": {"Vzz_1e21_V_per_m2": -2.96, "asymmetry": 0.7}}}, "ground_state": {"method": "r²SCAN", "program": "our DFT code", "energy_above_hull_meV_per_atom": 0, "magnetic_order_without_4f_moments": "none"}, "notes_on_the_results": {"notes": ["In 10²¹ V/m², Vzz comes out as +9.62 (asymmetry 0.38) at Tm. That isn't given as a value, since the 4f electrons are frozen as a round shell, which leaves out their own gradient.", "By Löwdin's projections, O1's p orbital along the axis of Vzz holds 1.55 electrons, and the two across it 1.67 each on average; O3's p orbital along the axis of Vzz holds 1.52 electrons, and the two across it 1.63 each on average; O4's p orbital along the axis of Vzz holds 1.54 electrons, and the two across it 1.67 each on average. These counts move charge from anions to cations, so they compare only between sites with like neighbours, and to about 0.03 electron. In our tests an imbalance of under 0.2 electron followed the gradient poorly.", "Where the asymmetry is near 1, Vzz's sign and axis say little."]}, "run_times": {"this_property": ["Our DFT code, r²SCAN single point with electric field gradients (28 atoms, 108 k-points): 21 s on 16 vCPUs (AMD EPYC).", "Our DFT code, r²SCAN single point (28 atoms, 108 k-points): 29 s on 16 vCPUs (AMD EPYC).", "Together these used 13 vCPU-minutes."]}}